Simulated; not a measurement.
{"formula": "WCo3", "space_group": "Pm-3m", "property": "magnetic moments under pressure", "method": {"name": "r²SCAN, from cells of slightly less and more volume with the shape and atoms relaxed, at 0 K", "program": "dft", "known_error": "In our tests of r²SCAN on three strongly magnetic metals, the net moment's fall with pressure was within 12% of the measured one in two of them, but three times too small in YFe₂, and in 29 crystals whose d ln m/d ln V was 1 or more, another meta-GGA found no magnetic order in half, and typically differed by a factor of two in the rest."}, "notes": ["The values leave out spin–orbit coupling.", "The remaining notes are on the crystal's structure and ground state.", "r²SCAN puts the magnetic metals Cr, Fe and Co too low in energy beside many of their compounds, so one that has been made can seem unstable, most of all where that element is among its competing phases.", "r²SCAN can give a metal moments that are too large, or that the real one lacks, and can choose the wrong order."], "structure": {"cell": {"a": 3.565}, "sites": [["W", "1a", 0, 0, 0], ["Co", "3c", 0, 0.5, 0.5]], "relaxed_in": "r²SCAN", "starting_structure": "a calculated one from the Open Quantum Materials Database"}, "values": {"log_moment_slope_with_log_volume": 1.88, "hydrostatic_bulk_modulus_GPa": 295}, "ground_state": {"method": "r²SCAN", "program": "dft", "energy_above_hull_meV_per_atom": 147, "magnetic_order": "ferromagnetic"}, "notes_on_the_results": {"notes": ["With 2% less and more volume (steps of 0.02 in ln V), and the shape and atoms relaxed, in the same magnetic order, the pressure changes by +6.18 and −5.63 GPa, which is a bulk modulus of 295 GPa.", "The integral of the spin density's size, which is 0.49 μB per atom, changes by −3.56% when squeezed and by +3.95% when stretched, so d ln m/d ln V is 1.88. The net moment changes by −0.019 and +0.023 μB per formula unit.", "The remaining notes are on the crystal's structure and ground state.", "Another structure of this formula, a measured one (COD 1524836) in space group P6_3/mmc, lies 59 meV per atom below the crystal."]}, "run_times": {"this_property": ["r²SCAN relaxation in a fixed cell, 3 runs (4 atoms, 4,394 k-points, spin-polarised, 1 step): 7 to 9 s each on 16 vCPUs (AMD EPYC), summing to 23 s."]}}